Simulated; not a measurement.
{"formula": "AuAlSe2", "space_group": "Ibam", "property": "point defect", "of": {"defect": "interstitial Se"}, "method": {"name": "r²SCAN+rVV10 supercell at one k-point, searched from several starting structures in PBEsol, corrected for its size, and set against HSE06's band edges", "program": "VASP 6.6.1, with our DFT code for the band edges and the permittivity, and pydefect 0.10.1 for the correction"}, "notes": ["Charges from +2 to −2 were calculated, in a supercell of 48 atoms whose images lie 11.3 Å apart. There, at one mean-value k-point, away from Γ, VASP relaxed 16 defect structures with PBEsol, and then, with r²SCAN+rVV10, the best at each charge that the defect held. A relaxation stops, often at its first step in the second functional, once it is predicted to gain under 4 meV more in the first or 8 meV in the second, and that gain is counted. One that runs out of steps may have up to 50 meV left. The size correction (after Kumagai and Oba) uses a static permittivity of 5.9 to 9.5 by axis.", "Each charge's spin was chosen at a k-point that splits degenerate levels, and in PBEsol unless another came close there, so a higher one may be the true one. Only its likeliest places were calculated, so a lower one may have been missed. Only the nearest neighbours are listed, so longer bonds may be left out.", "The remaining notes are on the crystal's structure and ground state.", "The gap in r²SCAN+rVV10 is typically 20 to 30% too narrow, by our tests.", "With spin–orbit coupling a gap in r²SCAN+rVV10 is usually too narrow, so it needn't be nearer the real one than the gap without."], "caution": "Some of these results are doubtful; see the notes after them.", "structure": {"cell": {"a": 6.598, "b": 9.407, "c": 6.189}, "sites": [["Au", "4c", 0, 0, 0], ["Al", "4b", 0.5, 0, 0.25], ["Se", "8j", 0.1911, 0.3551, 0]], "relaxed_in": "r²SCAN+rVV10", "starting_structure": "a guess, made by putting other elements into another crystal's structure, and relaxing or resizing it with learned potentials"}, "values": {"stable_charges": null, "transition_levels": null, "formation_energy_with_fermi_level_at_valence_band_top_eV": null, "formation_energy_with_fermi_level_in_mid_gap_eV": null}, "ground_state": {"method": "r²SCAN+rVV10", "program": "our DFT code", "energy_above_hull_meV_per_atom": 1, "magnetic_order": "none"}, "notes_on_the_results": {"notes": ["The band edges are HSE06's, by our DFT code, 2.0 eV apart. Aligned by the mean electrostatic potential, HSE06's valence-band top lies 0.30 eV below r²SCAN+rVV10's, and its conduction-band bottom 0.14 eV above r²SCAN+rVV10's, whose gap is 1.60 eV with the supercell's settings. These values leave out spin–orbit coupling, which narrows the ground state's gap by 0.13 eV. Unless it is said below, a deep level stays put while those edges move, so its depth changes by that edge's shift.", "The defect's levels aren't settled, since at a charge of −2 the whole cell rearranged. Started from the same rearrangement, the perfect supercell gains nothing that matters in PBEsol, so the rearrangement is the defect's own, and reaches too far for this cell.", "The study goes on without counting those runs of the defect, so none of the numbers below is settled. As the Fermi level rises through the gap, the defect's charge goes from 0 to −1, then −2. (0/−1) lies 1.77 eV above the valence-band top and 0.26 eV below the conduction-band bottom. (−1/−2) lies 2.01 eV above the valence-band top and 0.02 eV below the conduction-band bottom.", "At a charge of −2, it has 1 Al at 2.34 Å, 1 Se at 2.38 Å and 2 Au at 2.57 to 2.75 Å, and one Au atom has moved 1.0 Å away from it. At a charge of −1, with one unpaired electron and 61% of the atoms' spin on two Se, it has 1 Al at 2.35 Å, 2 Au at 2.38 to 2.76 Å and 1 Se at 2.65 Å, and one Se atom has moved 1.2 Å away from it. At a charge of 0, it has 1 Se at 2.36 Å, 2 Au at 2.39 to 2.86 Å and 1 Al at 2.39 Å, and one Se atom has moved 1.0 Å away from it.", "Formation energy, not settled: 1.73 eV with the Fermi level in mid-gap (1.73 eV at the valence-band top and 1.44 eV at the conduction-band bottom), under the conditions of growth that favour the defect most, with a chemical potential, counted from the element at 0 K, of −0.18 eV for Se, in equilibrium with elemental Au and solid AuSe from the Materials Project.", "At a charge of −1 the defect can capture a hole from the valence-band top, which frees 1.77 eV. Its luminescence isn't settled, since its levels aren't, so these numbers are only for information. The atoms then move, by 4.3 amu^½ Å in mass-weighted distance, and give 0.47 eV to phonons, so the emission peaks at 1.30 eV. Of that relaxation, 0.04 eV is the correction for the cell's size, mostly for the ions' polarisation beyond it. The motion and its forces are only those within the cell. By the forces that set off that motion, the phonons' mean energy is 23 meV, and so the Huang–Rhys factor is 21. That makes the band 0.24 eV wide at half its height in the cold, and 0.38 eV at 300 K. The two states' parabolas cross 0.90 eV up, which is the classical barrier to capture without light. Any error in HSE06's gap passes into these energies.", "At a charge of −2 at least one starting structure didn't settle, or rearranged the whole cell, and is left out. That near the conduction-band bottom, and at so high a charge, (−1/−2) may not lie in the gap at all, given the error of the correction for the cell's size.", "These further numbers aren't settled. Another state at a charge of −2 isn't counted, since the whole cell rearranged. If it is counted, then by r²SCAN+rVV10's own states, at +2, +1, 0, −1 and −2, (0/−2) lies 0.35 eV below the conduction-band bottom.", "The remaining notes are on the crystal's structure and ground state.", "Only estimates put some other structures of this formula higher, so one may still be lower. They rest partly on a stored DFT result in our DFT code's r²SCAN+D4, shifted by a fit to the scale of our DFT code's r²SCAN+rVV10, and partly on a structure that a learned potential relaxed, and DFT didn't."], "on_the_method": {"known_error": "This sort of defect wasn't checked systematically, but donors' levels deeper than 0.1 eV were 0.4 eV from measured ones on average, and anion vacancies' 0.6 eV; formation energies were 0.5 eV off for Schottky and Frenkel pairs, nearly all in halides, and a like calculation of neutral oxygen vacancies was 0.8 eV off."}}, "run_times": {"this_property": ["Our DFT code, r²SCAN single point, 2 runs (8 atoms): 5 s (48 k-points) and 9 s (192 k-points) on 4 vCPUs (AMD EPYC).", "Our DFT code, r²SCAN single point with band energies, 5 runs (8 atoms, 48 k-points): from 5 s (bands at 7 k-points) to 16 s (bands at 76 k-points) on 4 vCPUs (AMD EPYC), summing to 38 s.", "Our DFT code, HSE06 single point with band energies (8 atoms, 48 k-points, bands at 2 k-points): 20 s on 16 vCPUs (AMD EPYC).", "Our DFT code, r²SCAN single point with band energies (8 atoms, 5×5×5 k-mesh, bands at 4 k-points): 9 s on 4 vCPUs (Intel Xeon).", "Our DFT code, r²SCAN DFPT Γ-point phonons, permittivity and Born charges with their ground state (8 atoms, 72 k-points, further k-points of its own for the field's response): 40 s on 16 vCPUs (Intel Xeon).", "pydefect, finite-size charge corrections, 17 runs: 2 to 4 s each on 4 vCPUs (Intel Xeon), summing to 53 s.", "Its runs, timed or not, include those on the perfect crystal, and any on an element, but not those behind its hull of competing phases."]}}